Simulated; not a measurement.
{"formula": "CaO2", "space_group": "Pna2_1", "property": "surface energy and band edges", "of": {"face": "(2 1 0)", "termination": "O, with Ca at 0.21 Å beneath it as cut"}, "method": {"name": "r²SCAN on a slab, with HSE06 for the band edges that are marked so", "program": "dft", "known_error": "In our tests on ten faces, ionisation energies were on average 0.4 eV off in HSE06 and 0.8 in r²SCAN, and up to 1.1 and 1.7 too low (MgO), and seven faces' affinities 0.3 and 0.4 eV off on average, and up to 0.9 and 1.2; the surface energy is untested."}, "notes": ["The band edges are the crystal's own, and leave out the face's states in the gap.", "The cut breaks 20.2 Ca–O (2.36 to 2.41 Å) bonds per nm², for the two new faces together.", "The slab is bare and stoichiometric. A learned potential (PET-OMat) chose its cut and starting positions, from which r²SCAN relaxed it, with its middle held. A reconstruction may have been missed.", "The remaining notes are on the crystal's structure and ground state.", "The gap in r²SCAN is typically 20 to 30% too narrow, by our tests."], "caution": "Some of these results are doubtful; see the notes after them.", "values": {"surface_energy_J_per_m2": 0.78, "ionisation_energy_eV": 4.75, "electron_affinity_eV": 0.54, "ionisation_energy_hse06_eV": 5.61, "electron_affinity_hse06_eV": -0.21, "gap_at_face_eV": 3.57, "filled_surface_states_above_valence_top_eV": 0.43, "empty_surface_states_below_conduction_bottom_eV": 0.21, "tensile_surface_stress_averaged_over_directions_N_per_m": 1.6, "outer_atoms_move_out_from_slab_middle_A": {"O": {"least": -0.06, "greatest": 0.06}}}, "structure": {"cell": {"a": 7.035, "b": 3.581, "c": 5.908}, "sites": [["Ca", "4a", 0.1264, 0.1534, 0], ["O", "4a", 0.081, 0.3492, 0.3933], ["O", "4a", 0.1653, 0.1592, 0.5946]], "relaxed_in": "r²SCAN", "starting_structure": "a calculated one from the Open Quantum Materials Database", "slab": {"atoms": 84, "thickness_A": 17.6, "surface_cell": {"a": 5.91, "b": 10.04, "gamma": 90.0}}}, "ground_state": {"method": "r²SCAN", "program": "dft", "energy_above_hull_meV_per_atom": 0, "magnetic_order": "none"}, "notes_on_the_results": {"notes": ["The lowest of the face's empty states lies only 0.76 eV under the vacuum level, and so may reach well outside the face."]}, "run_times": {"this_property": ["The learned potential PET-OMat, first guess at the structure, which DFT may not use (12 atoms): 7 s on 4 vCPUs (AMD EPYC).", "The learned potential PET-OMat, screening and relaxations of candidate slabs, 4 runs (at most 128 atoms): from 88 s (1 face) to 9.9 min (13 faces) on 16 vCPUs (AMD EPYC), summing to 16 min.", "r²SCAN single point, 8 runs (cell with vacuum): from 15 s (36 atoms, 18 k-points) to 35 s (84 atoms, 8 k-points) on 16 vCPUs (AMD EPYC), summing to 2.9 min.", "r²SCAN single point, 9 runs: from 8 s (12 atoms, 90 k-points) to 44 s (48 atoms, 6 k-points, cell with vacuum) on 4 vCPUs (AMD EPYC), summing to 3.1 min.", "r²SCAN relaxation in a fixed cell, 8 runs (cell with vacuum): from 10 s (24 atoms, 15 k-points, 4 steps) to 37 s (84 atoms, 6 k-points, 4 steps) on 16 vCPUs (AMD EPYC), summing to 3.1 min.", "r²SCAN single point with band energies, 4 runs (cell with vacuum): from 40 s (36 atoms, 24 k-points, bands at 37 k-points) to 90 s (84 atoms, 8 k-points, bands at 18 k-points) on 16 vCPUs (AMD EPYC), summing to 4.5 min.", "r²SCAN single point with band energies, 2 runs (12 atoms, bands at 1 k-point): 7 s (32 k-points) and 7 s (54 k-points) on 4 vCPUs (AMD EPYC).", "HSE06 single point with band energies (12 atoms, 32 k-points, bands at 7 k-points): 22 s on 16 vCPUs (AMD EPYC).", "HSE06 single point, 4 runs (cell with vacuum): from 29 s (24 atoms, 12 k-points) to 2.0 min (60 atoms, 6 k-points) on 16 vCPUs (AMD EPYC), summing to 4.2 min.", "Together these used 8.5 vCPU-hours.", "These runs were for 5 cuts of its faces together."]}}